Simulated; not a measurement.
{"film": "amorphous In–Ga–Zn oxide (In:Ga:Zn = 3:1:2)", "defect": "one added H", "method": "Plane-wave PAW DFT in VASP 6.6.1, with the potentials In_d, Ga_d_GW, Zn, O and H, at 450 eV, in a periodic amorphous cell of about 72 metal atoms, made self-consistent at the one k-point (¼, ¼, ¼). Each run begins with a rough one in PBEsol, which in a charged cell gives a BRMIX warning, as it starts from neutral atoms. Every run is a single point at a structure that r²SCAN relaxed in our DFT code, in a cell that a learned potential had quenched. A defect's structure is a minimum from a search about one site. It needn't be the lowest there, nor its charge the stable one. The cell has one defect for about 100 O, and a uniform background cancels any charge. Its O are matched to the perfect film's by the least movement, which also names any vacant site, and a distance from the defect is from the nearest of that site and its H. r²SCAN and LAK are meta-GGAs, and HSE06 is a screened hybrid. A hyperfine coupling, as ESR or ENDOR sees it, is between the cell's one unpaired electron and a nucleus, with the atoms at rest, scalar relativity and no spin–orbit coupling. It has an isotropic (Fermi contact) part and a dipolar one, and its principal values include both. The core's polarisation is included for O, and left out for the metals. The nuclear g-factors are 5.586 for ¹H, −0.758 for ¹⁷O, 1.231 for ¹¹⁵In, 1.344 for ⁶⁹Ga and 0.350 for ⁶⁷Zn, from PySCF's table. An atom's spin is that within its own sphere, so the atoms' spins add up to less than one, and H's small sphere holds only about 37% of a neutral H atom's. The spread is the share of the atoms over which the spin lies, by the participation ratio of their spins' sizes. The pattern's standard deviation is that in field of all the ESR lines together, resolved splittings included, from the couplings of all the cell's In, Ga and H, taken as those isotopes, over all directions, at a g of 2 and in a much greater field. It isn't one line's width, and where one nucleus gives most of it, ESR may see separate lines. In, Ga and Zn count as bonded to O within 2.65, 2.35 and 2.5 Å, and to H within 2.45, 2.2 and 2.25, and H to O within 1.3.", "film's_making": "The film is modelled by 7 cubic, periodic and stoichiometric cells of 168 atoms, with no surface and no hydrogen of their own. A learned potential cooled each from a melt, at 10 K/ps from 1,900 to 700 K, at no pressure. 1 more of this film's cells was dropped for beginning to crystallise. r²SCAN relaxed the cells to zero pressure, though a cube keeps a shear stress of about 1 GPa, and aged them: it put a vacancy (neutral, and +2) or a proton at each O, or a hydride beside each metal atom, relaxed, undid that and relaxed again, and kept any form that was over 0.04 eV lower with no O–O or metal–metal bond. A wider search can still find lower ones. A sputtered or ALD film isn't made so, and its structure may differ.", "known_errors": "Such a form is almost never the stable one, and many sites have none. In eight small radicals in r²SCAN, each element's largest principal values were on average within 3% of those of PySCF with all electrons. In another, whose spin lies in a p orbital of O, r²SCAN's isotropic part there was 50% too large, and HSE06's 4%. At a Zn with spin in its d shell, the core's term that is left out can exceed the isotropic coupling. In six defects' cells in r²SCAN, four k-points moved the largest isotropic coupling by at most 3%, though in three the gap closed, so a larger cell, which wasn't tried, might not hold the electron so. LAK's and HSE06's values are at r²SCAN's structure, and would differ at their own. No second code has repeated a film.", "lab_check": "Against the largest principal values at ten nuclei, of interstitial Zn in ZnSe, H in CaF₂, muonium in MgO and the radicals ZnH, GaO and InO, HSE06's median miss was 5%, with eight within 30%, which passes our bars of 15% and three quarters. r²SCAN's was 5%, and LAK's 6%. But the only Ga and In among them, in GaO and InO, were 46 and 68% too small in HSE06, 30 and 44% in r²SCAN, and 10 and 12% in LAK. We found no measured coupling of a vacancy, or in a film.", "series": "Hyperfine couplings: added H atoms in amorphous In–Ga–Zn oxide (In:Ga:Zn = 3:1:2)", "cell": {"name": "cell 2, site 148", "atoms_with_no_defect": "In36 Ga12 Zn24 O96", "side_Å": 12.87, "film's_density_g/cm³": 6.19}, "charge": "0", "hydrogen_is": "H on metal", "about_this_form": ["This form is a minimum in r²SCAN, but not in HSE06. Relaxing it in HSE06 in our DFT code led to another structure, with a move of 1.6 Å and a formation energy about 2.9 eV lower, whose highest electron lies in the conduction band. All values here, HSE06's included, are at r²SCAN's structure."], "electrons": "one fewer than O²⁻, OH⁻, H⁻ and H₂ need, as with a neutral H atom or a hole on O", "spin's_spread": {"r²SCAN": 0.065, "LAK": 0.064, "HSE06": 0.05}, "atom_with_the_most_spin_in_its_sphere": {"r²SCAN": "O 160", "LAK": "O 160", "HSE06": "O 160"}, "nuclei,_which_are_any_H_and_the_atoms_with_the_most_spin_or_contact_density": [{"nucleus": "¹H of atom 168", "neighbours_(and_how_many_O_each_metal_has)": "Zn at 1.73 Å (4 O), In at 1.87 Å (5 O); nearest O at 2.36 and 2.39 Å", "spin_in_s,_p_and_d": {"r²SCAN": "0.093 0.000 0.000", "LAK": "0.089 0.000 0.000", "HSE06": "0.132 0.000 0.000"}, "isotropic_coupling_MHz": {"HSE06": 505}, "principal_values_MHz": {"HSE06": [502, 504, 508]}}, {"nucleus": "¹⁷O of atom 160", "neighbours_(and_how_many_O_each_metal_has)": "Zn at 1.92 Å (4 O), Zn at 2.07 Å (5 O), In at 2.15 Å (5 O), In at 2.24 Å (6 O)", "from_the_defect_Å": 2.36, "in_the_perfect_film": "Zn at 1.93 Å (4 O), Zn at 2.01 Å (4 O), In at 2.14 Å (5 O), In at 2.19 Å (6 O)", "moved_from_there_Å": 0.1, "spin_in_s,_p_and_d": {"r²SCAN": "0.003 0.158 0.000", "LAK": "0.004 0.166 0.000", "HSE06": "0.004 0.190 0.000"}, "isotropic_coupling_MHz": {"HSE06": -13.1}, "principal_values_MHz": {"HSE06": [22.7, 23.4, -85.4]}}, {"nucleus": "¹⁷O of atom 107", "neighbours_(and_how_many_O_each_metal_has)": "Zn at 1.93 Å (5 O), Zn at 1.97 Å (4 O), In at 2.13 Å (5 O), In at 2.17 Å (6 O)", "from_the_defect_Å": 2.39, "in_the_perfect_film": "Zn at 1.98 Å (5 O), Zn at 1.98 Å (4 O), In at 2.14 Å (5 O), In at 2.18 Å (6 O)", "moved_from_there_Å": 1.33, "spin_in_s,_p_and_d": {"r²SCAN": "0.003 0.110 0.000", "LAK": "0.004 0.115 0.000", "HSE06": "0.004 0.127 0.000"}, "isotropic_coupling_MHz": {"HSE06": -24.7}, "principal_values_MHz": {"HSE06": [-0.3, -0.6, -73.4]}}, {"nucleus": "⁶⁷Zn of atom 69", "neighbours": "O at 1.92, 1.97, 2.00 and 2.05 Å; H at 1.73 Å; nearest metal In at 2.93 Å", "from_the_defect_Å": 1.73, "in_the_perfect_film": "O at 1.91, 1.93, 1.98 and 1.99 Å; nearest metal In at 3.00 Å", "moved_from_there_Å": 0.37, "spin_in_s,_p_and_d": {"r²SCAN": "-0.012 -0.009 0.086", "LAK": "-0.012 -0.010 0.092", "HSE06": "-0.016 -0.011 0.083"}, "isotropic_coupling_MHz": {"HSE06": -72.0}, "principal_values_MHz": {"HSE06": [-57.3, -71.4, -87.3]}}, {"nucleus": "¹¹⁵In of atom 19", "neighbours": "O at 2.13, 2.13, 2.17, 2.21 and 2.23 Å; H at 1.87 Å; nearest metal Ga at 3.12 Å", "from_the_defect_Å": 1.87, "in_the_perfect_film": "O at 2.12, 2.16, 2.17, 2.18, 2.24 and 2.26 Å; nearest metal Zn at 2.99 Å", "moved_from_there_Å": 0.17, "spin_in_s,_p_and_d": {"r²SCAN": "-0.001 0.009 0.017", "LAK": "0.000 0.009 0.015", "HSE06": "-0.002 0.012 0.021"}, "isotropic_coupling_MHz": {"HSE06": -96}, "principal_values_MHz": {"HSE06": [-41, -122, -126]}}, {"nucleus": "¹¹⁵In of atom 7", "neighbours": "O at 2.07, 2.15, 2.16, 2.20 and 2.23 Å; nearest metal Zn at 3.23 Å", "from_the_defect_Å": 4.2, "in_the_perfect_film": "O at 2.07, 2.14, 2.21, 2.22 and 2.23 Å; nearest metal Zn at 3.12 Å", "moved_from_there_Å": 0.16, "spin_in_s,_p_and_d": {"r²SCAN": "-0.004 -0.003 0.002", "LAK": "-0.004 -0.004 0.002", "HSE06": "-0.005 -0.003 0.002"}, "isotropic_coupling_MHz": {"HSE06": -126}, "principal_values_MHz": {"HSE06": [-121, -126, -130]}}, {"nucleus": "⁶⁷Zn of atom 61", "neighbours": "O at 1.96, 1.98, 2.02, 2.07 and 2.45 Å; nearest metal Ga at 2.93 Å", "from_the_defect_Å": 2.88, "in_the_perfect_film": "O at 1.98, 1.98, 2.01 and 2.01 Å; nearest metal Ga at 2.93 Å", "moved_from_there_Å": 0.12, "spin_in_s,_p_and_d": {"r²SCAN": "-0.003 -0.001 0.005", "LAK": "-0.003 -0.002 0.006", "HSE06": "-0.003 -0.002 0.002"}, "isotropic_coupling_MHz": {"HSE06": -11.1}, "principal_values_MHz": {"HSE06": [-10.7, -11.1, -11.6]}}], "ESR_pattern's_standard_deviation_mT": {"whole": {"r²SCAN": 15.3, "LAK": 15.1, "HSE06": 20.8}, "without_the_nucleus_that_adds_most": {"r²SCAN": 11.1, "LAK": 11.0, "HSE06": 16.3}}, "run_times": ["r²SCAN single point with spin, and hyperfine couplings, in VASP (169 atoms): 2,627 s on 16 vCPUs (AMD EPYC).", "LAK single point with spin, and hyperfine couplings, in VASP (169 atoms): 2,288 s on 16 vCPUs (AMD EPYC).", "HSE06 single point with spin, and hyperfine couplings, in VASP (169 atoms): 2,899 s on 32 vCPUs (Intel Xeon)."]}